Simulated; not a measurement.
{"formula": "Ba(BF4)F", "space_group": "Amm2", "property": "refractive index and optical absorption", "method": {"name": "r²SCAN by independent particles, moved to HSE06's gap, without excitons, local fields, phonons or spin–orbit coupling", "program": "dft", "known_error": "In our tests on 54 crystals with direct gaps over 1.2 eV, it missed the refractive index measured below the gap by 3% on average, while Abbe numbers were about a quarter too high, and absorption near the edge was often only half the measured."}, "notes": ["The onsets rest on HSE06's gap, which is too narrow in such halides, and leave out excitons, which lower a real edge and so take back part of that error. In our tests on five, that gap lay from 1.5 eV under the measured edge of absorption to 0.3 above it.", "The remaining notes are on the crystal's structure and ground state.", "The gap of a halide in r²SCAN is typically 25 to 35% too narrow, by our tests."], "values": {"refractive_index_at_long_wavelengths": 1.45, "electronic_permittivity": 2.11, "refractive_index_at_589_nm": 1.46, "refractive_index_at_589_nm_by_polarisation": {"along a": 1.45, "along b": 1.47, "along c": 1.46}, "birefringence_at_long_wavelengths": 0.018, "birefringence_at_589_nm": 0.019, "abbe_number": 110, "onset_of_direct_absorption_at_1_per_μm_eV": 9.59, "onset_above_band_gap_eV": 0.26, "onset_of_direct_absorption_at_10_per_μm_eV": 10.37, "direct_absorption_at_589_nm_per_μm": 0, "efficiency_of_an_ideal_solar_cell_0.5_μm_thick_by_direct_absorption_percent": 0.0}, "structure": {"cell": {"a": 5.236, "b": 4.814, "c": 7.627}, "sites": [["Ba", "2a", 0, 0, 0], ["B", "2b", 0.5, 0, 0.4177], ["F", "2a", 0, 0, 0.6592], ["F", "4c", 0.2771, 0, 0.3148], ["F", "4e", 0.5, 0.2386, 0.5203]], "relaxed_in": "r²SCAN", "starting_structure": "a calculated one from the Alexandria database"}, "ground_state": {"method": "r²SCAN", "program": "dft", "energy_above_hull_meV_per_atom": 18, "magnetic_order": "none"}, "notes_on_the_results": {"notes": ["Every transition is moved up by 1.34 eV, which makes the least direct gap 9.40 eV, as in HSE06. The band gap in HSE06 is 9.33 eV, and without phonons nothing is absorbed between the two.", "The transition across r²SCAN's least direct gap, at Γ, is weak: its Kane energy 2|p|²/m is 0.90 eV, as a mean over polarisations (2.7 along a, 0.00 along b and 0.00 along c). The first transition at that point whose mean Kane energy is 1 eV or more lies 0.40 eV higher.", "Some polarisation reaches 1 per μm at 9.42 eV, and at 9.83 eV all of them do, a spread of 0.41 eV. By axis, it is first reached at 9.42 eV along a, 9.83 eV along b and 9.81 eV along c.", "Up to 16 eV, the mean ε₂, smoothed by 0.1 eV, has peaks of 2.6 at 11.2 eV, 1.9 at 12.9 eV and 1.8 at 14.4 eV.", "The remaining notes are on the crystal's structure and ground state.", "The crystal lies 18 meV per atom above another structure of this formula, one from our own calculations in space group Pmn2_1."]}, "run_times": {"this_property": ["HSE06 single point with band energies (7 atoms, 48 k-points, bands at 5 k-points): 5 s on 16 vCPUs (AMD EPYC).", "r²SCAN single point with independent-particle optics (7 atoms, 180 k-points, 45-point k-mesh for the optics, 55 bands, k·p interpolation between the k-points): 28 s on 4 vCPUs (AMD EPYC).", "r²SCAN single point with independent-particle optics (7 atoms, 180 k-points, 1 k-point for the optics, 23 empty bands): 10 s on 4 vCPUs (AMD EPYC).", "Together these used 3.9 vCPU-minutes."]}}